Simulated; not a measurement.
{"formula": "Gd3MgPdCd2Ga2", "space_group": "Amm2", "property": "Mössbauer parameters", "of": {"nucleus": "155Gd"}, "method": {"name": "r²SCAN", "program": "dft", "known_error": "In our tests its isomer shifts missed 17 measured ones by 0.02 mm/s on average, of a range of 0.7."}, "notes": ["The parameters are for atoms at rest. Velocities are for the γ ray of 86.5 keV. The coupling is eQVzz, for the ground level's tabulated quadrupole moment Q of +1270 mb (Stone, IAEA, INDC(NDS)-0833, 2021). A site's number counts its element's sites in the structure's order.", "The isomer shift is against a source in SmPd₃, from the density at the nucleus by a straight line that is fitted to the measured shifts of 17 sites. Thirteen of those sites are in closely related silicides, and none is in an oxide. In our tests on three metals, Vzz was 0.4 to 1.6 times the measured one.", "Spin–orbit coupling is left out, which can move the gradients at and beside Gd. In our tests it moved some heavy elements' by next to nothing, and Bi's in Bi₂Se₃ by over half.", "The gradients are those of the magnetic state, whose order, uneven filling of the orbitals or slight distortion can give a site a gradient or an asymmetry that the structure's symmetry forbids.", "The remaining notes are on the crystal's structure and ground state.", "r²SCAN can choose the wrong magnetic order in a metal."], "caution": "The crystal's structure or ground state is in some doubt; see the notes after the results.", "values": {"sites": {"Gd1": {"isomer_shift_mm_per_s": 0.39, "quadrupole_coupling_mm_per_s": -4.01, "Vzz_1e21_V_per_m2": -9.12, "asymmetry": 0.7, "Vzz_axis": "along b"}, "Gd2": {"isomer_shift_mm_per_s": 0.39, "quadrupole_coupling_mm_per_s": -3.51, "Vzz_1e21_V_per_m2": -7.98, "asymmetry": 0.61, "Vzz_axis": "at 87° to its shortest bond (to Pd)"}}, "mean_isomer_shift_mm_per_s": 0.39}, "structure": {"cell": {"a": 4.382, "b": 12.706, "c": 7.257}, "sites": [["Gd", "2a", 0, 0, 0], ["Gd", "4d", 0, 0.2081, 0.3877], ["Mg", "2b", 0.5, 0, 0.3613], ["Pd", "2a", 0, 0, 0.5888], ["Cd", "4e", 0.5, 0.124, 0.7141], ["Ga", "4e", 0.5, 0.1633, 0.0961]], "relaxed_in": "r²SCAN", "starting_structure": "a calculated one from the Open Quantum Materials Database"}, "ground_state": {"method": "r²SCAN", "program": "dft", "energy_above_hull_meV_per_atom": 0, "magnetic_order": "ferromagnetic", "kind_of_order_is_decided_in_this_method": false}, "notes_on_the_results": {"notes": ["No hyperfine field is given, since in our tests at Eu and Gd its contact part was 3 to 8 times the whole measured field.", "The remaining notes are on the crystal's structure and ground state.", "The magnetic order is undecided, since the lowest states are too close to rank with confidence."]}, "run_times": {"this_property": ["r²SCAN single point with electric field gradients, 2 runs (9 atoms, spin-polarised): 3.5 min (960 k-points) and 6.8 min (2,112 k-points) on 16 vCPUs (Intel Xeon)."]}}